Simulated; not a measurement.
{"formula": "Mg(BH4)2", "space_group": "F222", "property": "band gap", "method": {"name": "HSE06, without phonons or spin–orbit coupling, but for the values that name the coupling", "program": "dft"}, "values": {"band_gap_eV": 7.73, "gap_type": "direct", "valence_top_at": "Γ", "conduction_bottom_at": "Γ", "least_direct_gap_eV": 7.73, "band_gap_with_spin_orbit_eV": 7.73}, "structure": {"cell": {"a": 9.923, "b": 11.491, "c": 11.601}, "sites": [["Mg", "4a", 0, 0, 0], ["Mg", "4c", 0.25, 0.25, 0.25], ["B", "16k", 0.1514, 0.1145, 0.1156], ["H", "16k", 0.0851, 0.177, 0.1795], ["H", "16k", 0.1234, 0.1424, 0.0172], ["H", "16k", 0.1247, 0.0143, 0.141], ["H", "16k", 0.2269, 0.1245, 0.3753]], "relaxed_in": "r²SCAN", "starting_structure": "a calculated one from the Open Quantum Materials Database"}, "ground_state": {"method": "r²SCAN", "program": "dft", "energy_above_hull_meV_per_atom": 0, "band_gap_eV": 7.37, "magnetic_order": "none"}, "notes_on_the_results": {"notes": ["Spin–orbit coupling doesn't change the gap in r²SCAN on this structure, and so is taken not to change HSE06's.", "The remaining notes are on the crystal's structure and ground state.", "The crystal's structure is within 0.1 Å of space group I-4m2."], "on_the_method": {"known_error": "In our tests on 19 crystals other than halides to which it gave over 6 eV, HSE06 missed the measured gap, mostly an edge of absorption, by 0.65 eV on average, and was usually too narrow."}}, "run_times": {"this_property": ["HSE06 single point with band energies (22 atoms, 16 k-points, bands at 1 k-point): 10 s on 16 vCPUs (Intel Xeon).", "r²SCAN+SOC single point with band energies (22 atoms, 3×3×3 k-mesh, with a search for the band edges over many further k-points): 25 s on 16 vCPUs (Intel Xeon).", "Together these used 9.3 vCPU-minutes.", "Of these, the runs added for a study of the band edges with spin–orbit coupling (methods run: r²SCAN+SOC) used 6.7 vCPU-minutes.", "A calculation may also rest on runs that weren't added for it."]}}